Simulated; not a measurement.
{"formula": "FeCr2SeS3", "space_group": "Cm", "property": "electric field gradients and quadrupole couplings", "method": {"name": "r²SCAN", "program": "dft", "known_error": "In our tests on 74 crystals, none a known magnet or with a U, 83 quadrupole couplings lay typically 10% from the measured ones, but small ones can be far off, and in four salts with nearly degenerate d orbitals Fe's Mössbauer splittings were mostly 1.6 to 3 times too large."}, "notes": ["The gradients are for atoms at rest. Vzz is the tensor's principal value of largest size. A coupling is the size of eQVzz/h, for the isotope's tabulated quadrupole moment Q (Stone, IAEA, INDC(NDS)-0833, 2021). A site's number counts its element's sites in the structure's order.", "The gradients are those of the magnetic state, whose order, uneven filling of the orbitals or slight distortion can give a site a gradient or an asymmetry that the structure's symmetry forbids. Where it makes a site's atoms differ, the largest is given. An NQR line leaves out the hyperfine field of that order, which would split it.", "The remaining notes are on the crystal's structure and ground state.", "r²SCAN's large moments can open a gap in a chalcogenide or pnictide of Fe, Co or Ni that is really a metal, as FeSe is, though a real gap may also be over twice as wide.", "r²SCAN can choose the wrong magnetic order, or give one to a crystal that really has none."], "caution": "Some of these results are doubtful; see the notes after them.", "structure": {"cell": {"a": 13.219, "b": 3.511, "c": 6.106, "beta": 119.39}, "sites": [["Fe", "2a", 0, 0, 0], ["Cr", "2a", 0.2519, 0, 0.2832], ["Cr", "2a", 0.7305, 0, 0.7312], ["Se", "2a", 0.365, 0, 0.0497], ["S", "2a", 0.1245, 0, 0.4559], ["S", "2a", 0.6291, 0, 0.9757], ["S", "2a", 0.8585, 0, 0.5576]], "relaxed_in": "r²SCAN", "starting_structure": "a calculated one from the Alexandria database"}, "values": {"sites": {"Fe": {"Vzz_1e21_V_per_m2": -1.96, "asymmetry": 0.93}, "Cr1": {"Vzz_1e21_V_per_m2": -0.97, "asymmetry": 0.27, "isotope": "53Cr", "quadrupole_coupling_size_MHz": 3.52, "highest_NQR_line_MHz": 1.78}, "Cr2": {"Vzz_1e21_V_per_m2": 0.48, "asymmetry": 0.93, "isotope": "53Cr", "quadrupole_coupling_size_MHz": 1.76, "highest_NQR_line_MHz": 0.997}, "Se": {"Vzz_1e21_V_per_m2": -3.42, "asymmetry": 0.65}, "S1": {"Vzz_1e21_V_per_m2": 2.02, "asymmetry": 0.18, "Vzz_axis": "at 57° to its shortest bond (to Cr)", "isotope": "33S", "quadrupole_coupling_size_MHz": 3.38, "highest_NQR_line_MHz": 1.7}, "S2": {"Vzz_1e21_V_per_m2": 2.11, "asymmetry": 0.86, "Vzz_axis": "along b", "isotope": "33S", "quadrupole_coupling_size_MHz": 3.54, "highest_NQR_line_MHz": 1.98}, "S3": {"Vzz_1e21_V_per_m2": 1.62, "asymmetry": 0.87, "Vzz_axis": "at 55° to its shortest bond (to Cr)", "isotope": "33S", "quadrupole_coupling_size_MHz": 2.72, "highest_NQR_line_MHz": 1.52}}}, "ground_state": {"method": "r²SCAN", "program": "dft", "energy_above_hull_meV_per_atom": 33, "magnetic_order": "ferrimagnetic", "kind_of_order_is_decided_in_this_method": false}, "notes_on_the_results": {"notes": ["By Löwdin's projections, S1's p orbital along the axis of Vzz holds 1.56 electrons, and the two across it 1.58 each on average; S2's p orbital along the axis of Vzz holds 1.58 electrons, and the two across it 1.62 each on average; S3's p orbital along the axis of Vzz holds 1.56 electrons, and the two across it 1.58 each on average. These counts move charge from anions to cations, so they compare only between sites with like neighbours, and to about 0.03 electron. In our tests an imbalance of under 0.2 electron followed the gradient poorly.", "Where the asymmetry is near 1, Vzz's sign and axis say little.", "The remaining notes are on the crystal's structure and ground state.", "Another structure of this formula, one from the Materials Project in space group Imm2, lies 31 meV per atom below the crystal.", "The magnetic order is undecided, since the lowest states are too close to rank with confidence.", "The gap depends on the order: in r²SCAN and on the same k-points, another state, with opposed spins and no net moment, has a gap of 0.50 eV."]}, "run_times": {"this_property": ["r²SCAN single point with electric field gradients, 2 runs (7 atoms, spin-polarised): 1.9 min (1,536 k-points) and 4.0 min (3,645 k-points) on 16 vCPUs (AMD EPYC).", "r²SCAN single point (7 atoms, 768 k-points, spin-polarised): 72 s on 16 vCPUs (AMD EPYC).", "Together these used 1.9 vCPU-hours."]}}